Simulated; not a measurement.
{"formula": "Na3PuCl8", "space_group": "P2", "property": "Bader charges", "method": {"name": "r²SCAN+U (U = 1 eV on Pu), with Bader's analysis of the density", "program": "our DFT code", "known_error": "In our tests on over 100 crystals, our DFT code's and VASP's mean charges of an element differed by 0.01 e in the median, and by about 0.3 e at most, in perchlorates, where our DFT code's match a calculation with all the electrons."}, "notes": ["Sites are numbered by element in the order of the structure's list, and are given only where an element's atoms differ by 0.05 e or more.", "A Bader charge is not an oxidation state: in a salt it's usually smaller, and in an alloy it also counts how the atoms share the space.", "Our own script averages the atoms' charges, and gives any maximum of the density on a bond between two like atoms of a non-metal or metalloid to those atoms.", "The values leave out spin–orbit coupling.", "The remaining notes are on the crystal's structure and ground state.", "An order of f orbitals can distort a crystal far more here than it really does.", "With spin–orbit coupling a gap in r²SCAN+U is usually too narrow, so it needn't be nearer the real one than the gap without.", "r²SCAN+U can choose the wrong magnetic order, or give one to a crystal that really has none."], "caution": "The crystal's structure or ground state is in some doubt; see the notes after the results.", "values": {"mean_charges_e": {"Na": 0.89, "Pu": 2.3, "Cl": -0.62}, "charges_of_unlike_sites_e": {"Cl1": -0.68, "Cl2": -0.68, "Cl3": -0.68, "Cl4": -0.45}, "mean_basin_volumes_Å3": {"Na": 9.6, "Pu": 18.1, "Cl": 35.6}}, "structure": {"cell": {"a": 6.854, "b": 8.214, "c": 7.184, "beta": 117.32}, "sites": [["Na", "1a", 0, 0, 0], ["Na", "1b", 0, 0.2516, 0.5], ["Na", "1c", 0.5, 0.7422, 0], ["Pu", "1a", 0, 0.4948, 0], ["Cl", "2e", 0.2147, 0.5017, 0.7797], ["Cl", "2e", 0.2297, 0.2661, 0.2646], ["Cl", "2e", 0.2573, 0.7268, 0.2321], ["Cl", "2e", 0.3017, 0.0318, 0.8347]], "relaxed_in": "r²SCAN+U (U = 1 eV on Pu)", "starting_structure": "a calculated one from the Alexandria database"}, "ground_state": {"method": "r²SCAN+U", "program": "our DFT code", "energy_above_hull_meV_per_atom": 83, "magnetic_order": "antiferromagnetic"}, "notes_on_the_results": {"notes": ["The basins leave out 8% of the cell, where the density is under 0.001 electrons per bohr³.", "The remaining notes are on the crystal's structure and ground state.", "The crystal's relaxation began in space group C222 with 12 atoms in the primitive cell, and didn't keep that symmetry.", "The ground state's moments on plutonium are the spins alone, without the orbital moments that spin–orbit coupling brings. The real moments on plutonium, and their order, may be quite different, or they may vanish."]}, "run_times": {"this_property": ["Our DFT code, r²SCAN+U single point with Bader charges (24 atoms, 60 k-points, spin-polarised): 1.7 min on 16 vCPUs (Intel Xeon)."]}}